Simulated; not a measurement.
{"material": "amorphous Ti₀.₈Y₀.₂O₁.₉ on GaN", "family": "amorphous insulators on GaN and silicon carbide", "design": {"channel": "GaN", "host": "Ti", "guest": "Y", "share": 0.2, "nitrogen": 0}, "what": "one cell of amorphous Ti₀.₈Y₀.₂O₁.₉", "formula": "Ti32Y8O76", "method": "Quenched from the melt with the learned potential PET-MAD, which also gave the vibrations, and relaxed with its cell in r²SCAN (our DFT code). The gap with vibrations is from one snapshot, so its difference from the gap at rest is noisy. A gap is at Γ. It passes over one filled level for every 20 anions, and up to as many empty ones that are spread over fewer than ten atoms. The number of empty levels that are passed over is 2 in r²SCAN, 1 in HSE06, and in dielectric-dependent PBE0 1 at rest and 1 in the snapshot. So those four gaps may not all end on the same level. With 1 empty level passed over in each, and the same filled ones, the gaps would be 3.32, 4.53, 5.02 and 4.85 eV. Our DFT code is version 0.2.0, and VASP is version 6.6.1, in our patched build r10. PET-MAD gives forces in two ways, as the gradient of its energy and by a quicker direct prediction, which needn't agree with it. This cell was quenched with the gradient, and the glasses in the method's own check against measurements with the direct forces. The optical permittivity is from r²SCAN in VASP.", "check_against_measurements": {"summary": "Barriers for holes were compared with 18 photoemission values from three groups, mostly of simple oxides on GaN. A change of insulator within one group's values was 0.63 eV off, against 1.03 eV for predicting no change, but among the metal oxides alone it was hardly better than predicting no change. Barriers for electrons failed the same check (1.6 eV off, no better than no change), and oxynitrides, the interface's own dipole and the other properties are unchecked.", "properties": {"barrier for holes": {"bar": "missed, with an error in a change of 0.63 eV, where 0.5 was allowed and predicting no change gives 1.03", "least_change_taken_as_resolved": "0.65 eV"}}, "failed": {"barrier for electrons": "an error in a change of 1.63 eV, against a bar of 0.50 and 1.60 for predicting no change"}}, "known_limit": "Against 12 measured cases on GaN and SiC, ten of this method's conduction edges were within about 0.8 eV, as often high as low. MgO's was about 3 eV too low, and that of an oxide of Al and Ti 1.5 eV too high. So a change in the barrier for electrons between insulators was no better than predicting none.", "caveats": ["By our own rule, a cell is partly crystallised if its cations' strongest Bragg peak is over half a perfect crystal's. Glassy ones have 0.15 to 0.4 of it, and some lie between.", "The hybrid's gaps of these glasses can miss those of real films by about 2 eV either way. Silica's is 9.9 eV against a measured 8.9 (Afanas'ev and Stesmans, 2000), and MgO's barriers on GaN are 2.3 eV for holes and 0.1 for electrons, against a measured 1.2 and 2.8 (Supardan and colleagues, 2019)."], "quench_ps": 14.7, "partly_crystallised": false, "density_g_cm3": 3.722, "optical_permittivity_zz": 4.525, "gap_ev": {"r2scan": 3.331, "hse06": 4.531, "dielectric_dependent_pbe0": 5.016, "dielectric_dependent_pbe0_with_vibrations": 4.855}, "cations": {"Ti": {"anions_around": 5.188, "median_bond_angstrom": 1.904}, "Y": {"anions_around": 6.75, "median_bond_angstrom": 2.323}}, "largest_force_left_ev_angstrom": 0.043, "structure_from_learned_potential": {"lattice_angstrom": [[11.566, 0.0, 0.0], [0.0, 11.566, 0.0], [0.0, 0.0, 11.566]], "sites_fractional": [["O", 0.1874, 0.1334, 0.4744], ["O", 0.1402, 0.9325, 0.8567], ["O", 0.825, 0.0696, 0.019], ["O", 0.1711, 0.7918, 0.5087], ["O", 0.4272, 0.4688, 0.5853], ["O", 0.7312, 0.7257, 0.1543], ["O", 0.7247, 0.7997, 0.5821], ["Y", 0.961, 0.9274, 0.9956], ["O", 0.6362, 0.9571, 0.166], ["O", 0.7956, 0.3085, 0.0224], ["O", 0.5615, 0.465, 0.3844], ["O", 0.1964, 0.2214, 0.9051], ["O", 0.9564, 0.2821, 0.6319], ["O", 0.8049, 0.2381, 0.8043], ["Ti", 0.4836, 0.7491, 0.8794], ["O", 0.106, 0.4663, 0.3158], ["Ti", 0.805, 0.3337, 0.6158], ["Ti", 0.1102, 0.6649, 0.1095], ["O", 0.5537, 0.9033, 0.4158], ["O", 0.5244, 0.1927, 0.4233], ["O", 0.3638, 0.3526, 0.7621], ["Y", 0.1419, 0.5945, 0.4596], ["Y", 0.2006, 0.7582, 0.7297], ["Ti", 0.8059, 0.1978, 0.3854], ["Ti", 0.5976, 0.5123, 0.0436], ["O", 0.7137, 0.314, 0.3215], ["Ti", 0.7736, 0.9745, 0.2429], ["O", 0.0057, 0.6959, 0.219], ["O", 0.4917, 0.7527, 0.235], ["Ti", 0.1805, 0.157, 0.0604], ["Ti", 0.7884, 0.6756, 0.8747], ["Ti", 0.6456, 0.7791, 0.445], ["O", 0.7538, 0.5447, 0.9591], ["O", 0.1118, 0.7927, 0.0199], ["O", 0.8871, 0.8874, 0.1803], ["O", 0.7681, 0.8471, 0.3486], ["Ti", 0.042, 0.1614, 0.5478], ["O", 0.3057, 0.0496, 0.0058], ["O", 0.1152, 0.1368, 0.6976], ["O", 0.3233, 0.7981, 0.8952], ["Y", 0.8418, 0.6238, 0.5597], ["O", 0.5547, 0.6679, 0.0142], ["Ti", 0.0192, 0.533, 0.7559], ["O", 0.5407, 0.6748, 0.5131], ["O", 0.962, 0.3159, 0.2003], ["Ti", 0.5894, 0.7974, 0.1193], ["O", 0.7097, 0.4212, 0.719], ["O", 0.5155, 0.8778, 0.0009], ["O", 0.241, 0.5935, 0.6319], ["Ti", 0.0522, 0.9927, 0.7346], ["Ti", 0.7242, 0.4825, 0.3312], ["Ti", 0.8869, 0.2118, 0.1], ["Ti", 0.4193, 0.9912, 0.6743], ["O", 0.7277, 0.645, 0.3861], ["O", 0.749, 0.9581, 0.7863], ["O", 0.5877, 0.0116, 0.6264], ["O", 0.4871, 0.8621, 0.7456], ["Ti", 0.3418, 0.2266, 0.8539], ["O", 0.4434, 0.4668, 0.081], ["O", 0.4191, 0.2448, 0.9867], ["Ti", 0.4551, 0.5581, 0.4622], ["Ti", 0.182, 0.9707, 0.2415], ["O", 0.2476, 0.6584, 0.1869], ["O", 0.9452, 0.0489, 0.8289], ["O", 0.1326, 0.4082, 0.7462], ["O", 0.798, 0.446, 0.4964], ["Ti", 0.994, 0.4666, 0.2069], ["Ti", 0.7695, 0.3883, 0.8838], ["O", 0.5197, 0.2322, 0.1788], ["O", 0.8673, 0.7778, 0.9476], ["O", 0.2301, 0.2995, 0.1267], ["O", 0.0558, 0.5205, 0.0726], ["O", 0.3335, 0.638, 0.3913], ["Y", 0.2002, 0.2941, 0.3386], ["O", 0.0235, 0.1925, 0.0189], ["Ti", 0.6536, 0.8726, 0.7105], ["O", 0.8382, 0.1256, 0.2343], ["Y", 0.0211, 0.2577, 0.8197], ["O", 0.4495, 0.6186, 0.8105], ["O", 0.6571, 0.4852, 0.1832], ["Y", 0.5242, 0.4593, 0.7517], ["O", 0.0119, 0.5549, 0.595], ["O", 0.0307, 0.8396, 0.6704], ["O", 0.109, 0.0026, 0.0979], ["O", 0.6519, 0.7443, 0.8142], ["O", 0.3792, 0.3497, 0.2965], ["Ti", 0.0298, 0.8547, 0.5018], ["O", 0.9868, 0.0164, 0.5655], ["O", 0.2843, 0.8717, 0.1507], ["Ti", 0.2397, 0.8972, 0.9885], ["O", 0.4015, 0.0356, 0.5154], ["Ti", 0.3393, 0.756, 0.2696], ["O", 0.9531, 0.7314, 0.4441], ["O", 0.0898, 0.9476, 0.371], ["O", 0.0972, 0.6386, 0.8269], ["O", 0.8619, 0.54, 0.2648], ["O", 0.3982, 0.1027, 0.7738], ["Ti", 0.3905, 0.3319, 0.1262], ["Ti", 0.8457, 0.7271, 0.26], ["Ti", 0.2547, 0.9798, 0.4859], ["Ti", 0.2585, 0.439, 0.6488], ["O", 0.7421, 0.2189, 0.539], ["Ti", 0.7634, 0.0973, 0.8723], ["O", 0.304, 0.9002, 0.3548], ["O", 0.7212, 0.056, 0.3943], ["O", 0.959, 0.2146, 0.4173], ["O", 0.9235, 0.4268, 0.844], ["O", 0.2252, 0.1184, 0.2376], ["O", 0.21, 0.3957, 0.5087], ["Y", 0.5095, 0.071, 0.0477], ["Ti", 0.5767, 0.0475, 0.4725], ["O", 0.8654, 0.6272, 0.7479], ["O", 0.6179, 0.1137, 0.91], ["Ti", 0.5363, 0.3031, 0.3222], ["O", 0.2672, 0.9358, 0.645], ["O", 0.601, 0.4053, 0.9201]]}, "structure_after_r2scan": {"lattice_angstrom": [[11.613, 0.182, -0.025], [0.182, 11.471, 0.048], [-0.025, 0.048, 11.588]], "sites_fractional": [["O", 0.1831, 0.1338, 0.4734], ["O", 0.1414, 0.93, 0.8573], ["O", 0.8269, 0.0708, 0.0199], ["O", 0.17, 0.7886, 0.5092], ["O", 0.4292, 0.4672, 0.5848], ["O", 0.7334, 0.7263, 0.1528], ["O", 0.7197, 0.7991, 0.581], ["Y", 0.9639, 0.9247, 0.9981], ["O", 0.6359, 0.9575, 0.1644], ["O", 0.7994, 0.3131, 0.0259], ["O", 0.5595, 0.4694, 0.3806], ["O", 0.195, 0.2251, 0.908], ["O", 0.9546, 0.2847, 0.6347], ["O", 0.8054, 0.2398, 0.8079], ["Ti", 0.4869, 0.7511, 0.879], ["O", 0.1059, 0.4653, 0.3151], ["Ti", 0.8036, 0.3364, 0.6143], ["Ti", 0.1143, 0.66, 0.1117], ["O", 0.551, 0.9089, 0.4093], ["O", 0.5186, 0.1999, 0.4262], ["O", 0.364, 0.3527, 0.7627], ["Y", 0.1406, 0.593, 0.4588], ["Y", 0.2024, 0.7551, 0.7319], ["Ti", 0.801, 0.1966, 0.3888], ["Ti", 0.5968, 0.5111, 0.0417], ["O", 0.7107, 0.3155, 0.322], ["Ti", 0.7713, 0.9752, 0.2431], ["O", 0.0101, 0.6912, 0.222], ["O", 0.4952, 0.7493, 0.2377], ["Ti", 0.1808, 0.1562, 0.0627], ["Ti", 0.792, 0.6774, 0.8757], ["Ti", 0.6411, 0.7808, 0.4427], ["O", 0.7515, 0.5463, 0.9571], ["O", 0.1164, 0.7902, 0.023], ["O", 0.8874, 0.8854, 0.182], ["O", 0.7658, 0.847, 0.3483], ["Ti", 0.0406, 0.1636, 0.5487], ["O", 0.3041, 0.0485, 0.0076], ["O", 0.1139, 0.1345, 0.6991], ["O", 0.3256, 0.7959, 0.8954], ["Y", 0.8417, 0.6253, 0.5586], ["O", 0.5536, 0.669, 0.0157], ["Ti", 0.0206, 0.532, 0.7549], ["O", 0.5366, 0.6795, 0.5104], ["O", 0.967, 0.3128, 0.2021], ["Ti", 0.5892, 0.7966, 0.1204], ["O", 0.711, 0.4263, 0.7183], ["O", 0.5149, 0.8798, 0.0009], ["O", 0.2397, 0.5909, 0.6322], ["Ti", 0.0512, 0.9912, 0.7351], ["Ti", 0.7235, 0.4851, 0.3295], ["Ti", 0.8885, 0.2112, 0.1028], ["Ti", 0.4164, 0.9914, 0.672], ["O", 0.7262, 0.6457, 0.386], ["O", 0.7527, 0.9617, 0.7805], ["O", 0.5833, 0.0148, 0.6254], ["O", 0.4883, 0.8625, 0.7431], ["Ti", 0.3384, 0.2273, 0.8548], ["O", 0.444, 0.4678, 0.0779], ["O", 0.4186, 0.2449, 0.9852], ["Ti", 0.4542, 0.5603, 0.4632], ["Ti", 0.1819, 0.9675, 0.2429], ["O", 0.254, 0.6518, 0.1836], ["O", 0.9457, 0.0485, 0.8311], ["O", 0.1334, 0.4045, 0.7438], ["O", 0.7967, 0.4475, 0.4938], ["Ti", 0.9943, 0.4653, 0.2061], ["Ti", 0.7717, 0.3905, 0.8837], ["O", 0.5192, 0.2333, 0.1792], ["O", 0.8744, 0.7749, 0.9493], ["O", 0.2322, 0.2982, 0.1279], ["O", 0.0584, 0.5171, 0.0729], ["O", 0.3295, 0.6366, 0.392], ["Y", 0.2035, 0.2937, 0.3371], ["O", 0.0235, 0.1914, 0.0197], ["Ti", 0.6546, 0.8769, 0.7093], ["O", 0.8357, 0.1259, 0.2367], ["Y", 0.0205, 0.2556, 0.8222], ["O", 0.4574, 0.6202, 0.8083], ["O", 0.6577, 0.4868, 0.1815], ["Y", 0.5242, 0.4554, 0.7518], ["O", 0.0116, 0.553, 0.594], ["O", 0.0325, 0.8389, 0.6707], ["O", 0.111, 0.001, 0.0981], ["O", 0.6556, 0.7532, 0.8208], ["O", 0.3783, 0.3556, 0.2933], ["Ti", 0.0296, 0.855, 0.5019], ["O", 0.9874, 0.0186, 0.5657], ["O", 0.2867, 0.8683, 0.1516], ["Ti", 0.2411, 0.8951, 0.9892], ["O", 0.3969, 0.0361, 0.5128], ["Ti", 0.3413, 0.7511, 0.2677], ["O", 0.9532, 0.7322, 0.4437], ["O", 0.0895, 0.948, 0.3712], ["O", 0.0984, 0.6365, 0.8259], ["O", 0.8609, 0.5407, 0.2637], ["O", 0.3927, 0.1001, 0.775], ["Ti", 0.3902, 0.3336, 0.1246], ["Ti", 0.8475, 0.7272, 0.2596], ["Ti", 0.2529, 0.9778, 0.4853], ["Ti", 0.2591, 0.4355, 0.6477], ["O", 0.7388, 0.2208, 0.5416], ["Ti", 0.7652, 0.0974, 0.8727], ["O", 0.3021, 0.8934, 0.3562], ["O", 0.7165, 0.0566, 0.3949], ["O", 0.9519, 0.2152, 0.4208], ["O", 0.925, 0.4283, 0.8443], ["O", 0.2251, 0.1152, 0.2384], ["O", 0.2123, 0.394, 0.5071], ["Y", 0.5104, 0.0711, 0.0458], ["Ti", 0.5719, 0.0508, 0.4713], ["O", 0.8654, 0.6304, 0.7461], ["O", 0.6191, 0.1129, 0.9091], ["Ti", 0.5344, 0.3078, 0.321], ["O", 0.2673, 0.9337, 0.6428], ["O", 0.605, 0.4027, 0.9197]]}, "run_times": ["r²SCAN and HSE06 on the channel's crystal in our DFT code (4 atoms): 11 s on 16 vCPUs (Intel Xeon).", "melt and quench of the insulator on the channel with PET-MAD, 10 runs (293 atoms): 1,028 to 1,683 s each on 16 vCPUs (AMD EPYC).", "r²SCAN relaxation of the stack in our DFT code, 10 runs (383 atoms): 350 to 833 s each on 16 vCPUs (AMD EPYC).", "melt, quench and vibrations of the glass with PET-MAD, on its energy's gradient, 6 runs (116 atoms): 3,520 to 4,761 s each on 4 vCPUs (AMD EPYC).", "r²SCAN relaxation of the glass in our DFT code, 6 runs (116 atoms): 169 to 1,050 s each on 16 vCPUs (AMD EPYC, Intel Xeon).", "levels of the glass in our DFT code, once with HSE06 and twice with dielectric-dependent PBE0, 6 runs (116 atoms): 367 to 795 s each on 16 vCPUs (AMD EPYC, Intel Xeon)."]}